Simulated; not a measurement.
{"formula": "V3Ge0.5Ga0.5", "space_group": "Pm-3n", "property": "random alloy", "of": {"alloy": "V3Ge1-xGax", "x": 0.5}, "method": {"name": "r²SCAN on a special quasirandom cell of 64 atoms, at 0 K and without the entropy of mixing", "program": "The DFT code, and icet 4.0 for the arrangement", "known_error": "We have no test on such alloys, and in our tests on eight alloys of two metals, the mixing energy missed the measured or fitted one by 17 meV per atom on average, and by 48 in Cu–Au."}, "notes": ["In our tests on metals, r²SCAN made strong magnets' moments 14% too large on average, and gave moments to many that have no magnetic order, which can also shift a mixing energy.", "The distances are means over each shared site's 12 nearest atoms.", "The formation energy is relative to bcc V, α-Ga and diamond Ge."], "caution": "Some of these results are doubtful; see the notes after them.", "values": {"mixing_energy_meV_per_atom": 2.5, "interaction_parameter_eV_per_shared_site": 0.04, "formation_energy_eV_per_atom": -0.314, "net_spin_moment_μB_per_atom": null, "mean_sizes_of_spin_moments_in_atomic_spheres_μB": {"V": 0.88}, "density_g_per_cm3": 6.82, "volume_Å3_per_atom": 13.63, "volume_above_vegards_law_percent": 0.1, "mean_nearest_neighbour_distances_Å": {"V–Ge": 2.66, "V–Ga": 2.68}}, "structure": {"cell": {"a": 4.777}, "sites": [["V", "6c", 0.25, 0, 0.5], [{"Ge": 0.5, "Ga": 0.5}, "2a", 0, 0, 0]], "relaxed_in": "r²SCAN", "starting_structure": "one between the relaxed V3Ge and V3Ga, both begun in the structure of V3Ge, which is a measured one from the Crystallography Open Database"}, "ground_state": {"method": "r²SCAN", "program": "dft", "energy_above_hull_meV_per_atom": 17}, "notes_on_the_results": {"notes": ["Those differ slightly, which adds to the error of any difference between the runs, and can by itself fail a check.", "Among measured and predicted phases the hull is of V3Ga (Fm-3m) and V3Ge (Pm-3n), and lies 14 meV per atom below the end members in this structure, from which the mixing energy is taken.", "The mixing energy takes the end members on the cell's own k-points, and would be 2.5 meV per atom with them on their usual meshes. In our tests on small cells of metals, the k-points left errors of up to 4 meV per atom in the mixing energy.", "The cell's spins were started in the antiferromagnetic order that was found for V3Ga. Another cell, which was started in V3Ge's order, gave a mixing energy of 2.5 meV per atom, at x = 0.5. No other start was tried, so a lower state may exist, and a real alloy's spins may be disordered. The mixing energy is taken from each end member's own lowest state, which for V3Ge is ferromagnetic.", "Of its spins, 20 of the 48 on V ended reversed.", "The structure is the supercell's average, in V3Ge's symmetry, and the atoms lie up to 0.04 Å from its sites. A learned potential took the relaxation's first steps, and DFT finished it.", "Another structure of this formula, one from the Materials Project in space group Pm-3, lies 8 meV per atom above the crystal.", "The cell's net moment of 0.01 μB per atom doesn't count as a value, since it may depend on this one arrangement, and on how its spins were started."]}, "run_times": {"this_property": ["r²SCAN single point, 11 runs (8 atoms): from 6 s (500 k-points, light settings) to 53 s (500 k-points, spin-polarised, light settings) on 4 vCPUs, summing to 3.7 min.", "r²SCAN single point, 3 runs (16 atoms, spin-polarised, light settings): from 5 s to 16 s (both of those: 250 k-points) on 16 vCPUs, summing to 28 s.", "r²SCAN relaxation (8 atoms, 500 k-points, spin-polarised, 4 steps): 4 s on 16 vCPUs (AMD EPYC).", "r²SCAN single point (16 atoms, 432 k-points, spin-polarised): 31 s on 16 vCPUs (AMD EPYC).", "r²SCAN single point (8 atoms, 500 k-points, spin-polarised, light settings): 2.2 min on 4 vCPUs (AMD EPYC).", "r²SCAN single point with band energies, 2 runs (8 atoms, 864 k-points, bands at 85 k-points, spin-polarised): 9 to 10 s each on 16 vCPUs (AMD EPYC).", "The learned potential PET-OMat, first guess at the structure, which DFT may not use (8 atoms): 8 s on 4 vCPUs (AMD EPYC).", "r²SCAN single point, 13 runs (8 atoms): from 4 s (5×5×5 k-mesh, spin-polarised) to 52 s (1,200 k-points, spin-polarised) on 4 vCPUs (AMD EPYC), summing to 3.2 min.", "r²SCAN single point, 10 runs (spin-polarised): from 8 s (16 atoms, 6×6×6 k-mesh, light settings) to 12 min (64 atoms, 150 k-points) on 16 vCPUs, summing to 27 min.", "r²SCAN relaxation, 6 runs (spin-polarised): from 8 s (8 atoms, 500 k-points, 6 steps) to 17 min (64 atoms, 4×4×4 k-mesh, 5 steps) on 16 vCPUs, summing to 34 min.", "r²SCAN single point with band energies (8 atoms, 864 k-points, bands at 213 k-points, spin-polarised): 16 s on 16 vCPUs (AMD EPYC).", "The learned potential PET-OMat, relaxations of the shaken end members, with the choice of their supercell, 2 runs (64 atoms): 48 to 53 s each on 4 vCPUs (AMD EPYC).", "icet and the learned potential PET-OMat, search for a special quasirandom structure, and its relaxation to start DFT from, 2 runs (64 atoms): 26 to 33 s each on 4 vCPUs.", "Together these used 17 vCPU-hours.", "Its runs, timed or not, include those on its pure end members."]}}